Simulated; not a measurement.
{"material": "Cmc2₁ WP₂(010) on P-3m1 Ta₂C(10-10)", "family": "joints between two conductors", "design": {"substrate": "Ta2C", "film": "WP2", "fit": 1}, "method": "One abrupt interface between two stoichiometric slabs in vacuum, at 0 K, with the film strained to the substrate. Indices are on the axes of each space group's standard setting. Each crystal was relaxed beforehand in r²SCAN+rVV10 in VASP. The learned potential PET-MAD ranked its faces and endings, and with D3 chose the arrangement, and but for magnetic metals and some other magnets set the film's thinning and inner displacements and each slab's far face, which DFT holds as they are. r²SCAN+rVV10 in our DFT code (PAW, 480 eV, dipole correction) relaxed up to 6 Å on each side of the interface, and the same atoms of each slab alone, for up to three pairs of endings. The values are those of the pair with the highest work of separation less the cost of its two cuts, which is the potential's less what the bare slabs gain in DFT.", "check_against_measurements": {"summary": "The works were compared with published values for 30 pairs. The 6 pairs of solid elements, whose values rest on estimated surface energies, were 0.27 J/m² off (root mean square), but the 24 of a metal on a carbide, nitride or boride, mostly measured as liquid drops and then raised by 28% (the median by which the solid metals' calculated surface energies exceed their liquids' measured surface tensions), were 1.3 J/m² too high on average, and their differences hardly beat predicting none (1.15 against 1.26 J/m²). The work functions of 41 faces, nearly all of elements, were 0.31 eV off, and 0.11 eV too low on average. Works between other compounds, and the distance, are unchecked. About a fifth of the library was added after this comparison: most of its magnets, ordered alloys and semimetals, every crystal of over 24 atoms, and those with Pr, Nd or a noble gas.", "properties": {"work of separation": {"bar": "missed, with an error in a change of 1.18 J/m², against a bar of 0.45 and 1.44 for predicting no change", "least_change_taken_as_resolved": "1.45 J/m²"}, "contact potential": {"bar": "missed, with an error in a change of 0.41 eV, against a bar of 0.30 and 0.82 for predicting no change", "least_change_taken_as_resolved": "0.45 eV"}}}, "warnings": ["Nothing tests how far the two crystals would react in time, or whether this interface could be grown. Other faces, endings or oxygen contents can give very different values."], "substrate": {"formula": "Ta2C", "space_group": "P-3m1", "lattice_lengths_A": [3.103, 3.103, 4.935], "face": "(10-10)", "cells_in_the_ending": 1, "outer_planes_before_relaxing": "Ta, Ta at 0.9 Å, C at 1.8 Å, Ta at 2.7 Å", "on_the_relaxed_bare_face": "each element's outermost atom lies at a depth of 0.0 Å for Ta and 1.7 Å for C", "bare_work_function_eV": 4.32}, "film": {"formula": "WP2", "space_group": "Cmc2_1", "lattice_lengths_A": [3.172, 11.144, 4.972], "face": "(010)", "cells_in_the_ending": 1, "outer_planes_before_relaxing": "P, WP at 1.3 Å", "on_the_relaxed_bare_face": "each element's outermost atom lies at a depth of 0.0 Å for P and 1.4 Å for W", "note": "The lattice lengths are the unstrained crystal's, and the bare levels the strained film's.", "bare_work_function_eV": 5.1}, "fit": "1 cell of WP₂(010) on 1 of Ta₂C(10-10), with [100] along [1-210], in 15.3 Å² and 33 atoms; the film is strained by −0.8% and −2.2% in the plane and +0.7% along its normal", "values": {"work_of_separation_J_per_m2": 5.29, "shortest_distance_across_A": 2.5, "contact_potential_eV": 0.78}, "standard_errors": {}, "definitions": {"work_of_separation_J_per_m2": "The energy to part the interface into two relaxed slabs, with the film still strained.", "shortest_distance_across_A": "The shortest distance between an atom of the substrate and one of the film.", "contact_potential_eV": "The film's work function less the substrate's, on the bare faces that join."}, "search": ["the learned potential PET-MAD, with D3's dispersion, relaxed 48 placings of 3 pairs of endings, and has a work of separation of 5.65 J/m² for this one", "Ta₂C ends, before relaxing and in one cell of its face, in Ta, Ta at 0.9 Å, C at 1.8 Å, Ta at 2.7 Å", "WP₂ ends, before relaxing and in one cell of its face, in P, WP at 1.3 Å"], "other_endings": ["in the same DFT with Ta₂C ending in Ta, C at 0.9 Å, Ta at 1.8 Å, Ta at 2.7 Å, which ranks 0.43 J/m² behind: contact potential +1.25 eV and work of separation 4.55 J/m², with a bare work function of 3.85 eV for Ta₂C and P–Ta nearest across (its joined cell's furthest atom, of P, moved 0.30 Å)"], "bonding": "shortest distance across 2.50 Å (P–Ta, the film's atom first); contacts within 1.17 times their covalent radii and 0.7 Å of both atoms' shortest: P–Ta 32.7 per nm² at 2.50–2.82 Å, W–Ta 13.1 per nm² at 3.08 Å", "structure": {"cell_A": [[3.103, 0.0, 0.0], [0.0, 4.935, 0.0], [0.0, 0.0, 43.2]], "symbols": "C Ta Ta C Ta Ta C Ta Ta C Ta Ta C Ta Ta P W P P W P P W P P W P P W P P W P", "substrate_atoms": 15, "positions_from_the_learned_potential_A": [[1.55, 4.8, 6.99], [3.1, 3.73, 7.7], [1.55, 1.2, 8.55], [3.1, 4.92, 9.48], [1.55, 3.67, 10.43], [3.1, 1.25, 11.28], [1.55, 0.0, 12.18], [3.1, 3.68, 13.08], [1.55, 1.25, 13.97], [0.0, 0.0, 14.87], [1.55, 3.67, 15.75], [0.0, 1.25, 16.67], [1.56, 4.93, 17.53], [0.01, 3.65, 18.43], [1.55, 1.2, 19.34], [1.56, 1.35, 36.21], [0.01, 0.05, 34.77], [1.56, 3.05, 34.81], [1.56, 0.61, 33.01], [0.01, 2.5, 32.85], [1.56, 3.95, 31.59], [0.0, 1.5, 30.52], [1.55, 0.05, 29.3], [0.0, 3.09, 29.06], [0.0, 0.63, 27.45], [1.55, 2.52, 27.21], [0.0, 3.98, 25.99], [1.56, 1.51, 24.93], [0.01, 0.05, 23.67], [1.56, 3.1, 23.49], [1.56, 0.63, 21.83], [0.01, 2.49, 21.67], [1.56, 3.81, 20.36]], "relaxed_positions_A": [[1.55, 4.8, 6.99], [3.1, 3.73, 7.7], [1.55, 1.2, 8.55], [3.1, 4.92, 9.48], [1.55, 3.67, 10.43], [3.1, 1.25, 11.28], [1.55, 0.0, 12.18], [3.1, 3.68, 13.08], [1.55, 1.25, 13.97], [0.0, 0.0, 14.87], [1.55, 3.68, 15.77], [0.0, 1.25, 16.67], [1.55, 4.93, 17.53], [0.0, 3.66, 18.44], [1.55, 1.21, 19.34], [1.56, 1.36, 36.24], [0.01, 0.06, 34.79], [1.56, 3.06, 34.83], [1.56, 0.62, 33.03], [0.01, 2.51, 32.87], [1.56, 3.96, 31.61], [0.0, 1.51, 30.54], [1.55, 0.06, 29.32], [0.0, 3.1, 29.08], [0.0, 0.64, 27.48], [1.55, 2.53, 27.24], [0.0, 3.99, 26.01], [1.55, 1.51, 24.95], [0.0, 0.05, 23.68], [1.55, 3.07, 23.5], [1.55, 0.6, 21.85], [0.0, 2.47, 21.68], [1.55, 3.82, 20.39]], "largest_force_eV_per_A": 0.019}, "run_times": ["structure search with the learned potential PET-MAD and D3 (33 atoms): 80 s on 16 vCPUs (AMD EPYC).", "r²SCAN+rVV10 relaxation of a slab in our DFT code, 5 runs (15 to 33 atoms): 49 to 113 s each on 16 vCPUs (Intel Xeon).", "r²SCAN+rVV10 single point of a slab in our DFT code, 5 runs (15 to 33 atoms): 23 to 113 s each on 16 vCPUs (Intel Xeon)."]}